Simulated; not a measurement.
{"formula": "Li2Ti6O13", "space_group": "C2/m", "property": "point defect", "of": {"defect": "interstitial O"}, "method": {"name": "r²SCAN supercell at one k-point, searched from several starting structures in PBEsol, relaxed in VASP, given its energies by single points in our DFT code, corrected for its size, and set against HSE06's band edges", "program": "VASP 6.6.1 for the supercells' structures, with our DFT code for their energies, our DFT code for the band edges and the permittivity, our DFT code for the search for higher spins, and pydefect 0.10.1 for the correction", "known_error": "This sort of defect wasn't checked systematically, but donors' levels deeper than 0.1 eV were 0.4 eV from measured ones on average, and anion vacancies' 0.6 eV; formation energies were 0.5 eV off for Schottky and Frenkel pairs, nearly all in halides, and a like calculation of neutral oxygen vacancies was 0.8 eV off. All those tests but the oxygen vacancies' had VASP's energies for the supercells, and not our DFT code's. For those energies the cells weren't relaxed again in our DFT code, which would usually change the energies only slightly. A capture's relaxation and emission peak are more sensitive to that."}, "notes": ["Charges from +4 to −2 were calculated, in a supercell of 63 atoms whose images lie 9.5 Å apart. There, at one mean-value k-point, away from Γ, VASP relaxed 29 defect structures with PBEsol, and then, with r²SCAN, the best at each charge that the defect held. A relaxation stops, often at its first step in the second functional, once it is predicted to gain under 4 meV more in the first or 8 meV in the second, and that gain is counted. One that runs out of steps may have up to 50 meV left. The size correction (after Kumagai and Oba) uses a static permittivity of 15 to 43 by axis.", "The remaining notes are on the crystal's structure and ground state.", "In a wide-gap oxide of Ti, V, Nb, Ta, Mo or W, the gap in r²SCAN is typically 0 to 15% below the measured edge of absorption, by our tests."], "caution": "Some of these results are doubtful; see the notes after them.", "structure": {"cell": {"a": 15.377, "b": 3.743, "c": 9.163, "beta": 99.5}, "sites": [["Li", "4i", 0.049, 0, 0.7527], ["Ti", "4i", 0.115, 0, 0.0939], ["Ti", "4i", 0.167, 0, 0.4354], ["Ti", "4i", 0.2295, 0, 0.7711], ["O", "2a", 0, 0, 0], ["O", "4i", 0.0736, 0, 0.2879], ["O", "4i", 0.1292, 0, 0.6129], ["O", "4i", 0.1584, 0, 0.9049], ["O", "4i", 0.2389, 0, 0.2432], ["O", "4i", 0.2958, 0, 0.5725], ["O", "4i", 0.3531, 0, 0.8878]], "relaxed_in": "r²SCAN", "starting_structure": "a measured one from the Crystallography Open Database"}, "values": {"host_band_gap_eV": 4.63, "stable_charges": null, "transition_levels": [{"charges": "+3/+2", "above_valence_band_eV": null, "below_conduction_band_eV": null}, {"charges": "+2/+1", "above_valence_band_eV": null, "below_conduction_band_eV": null}, {"charges": "+1/0", "above_valence_band_eV": 1.69, "below_conduction_band_eV": 2.94}, {"charges": "0/-2", "above_valence_band_eV": 2.42, "below_conduction_band_eV": 2.21}], "formation_energy_with_fermi_level_at_valence_band_top_eV": {"+3": null, "+2": null, "+1": 0.25, "0": 1.94, "-1": 5.17, "-2": 6.77}, "formation_energy_with_fermi_level_in_mid_gap_eV": 1.94, "growth_for_these_energies": {"favours_the_defect": "most", "chemical_potentials_from_elements_at_0_K_eV": {"O": -1.1}, "in_equilibrium_with": ["the phases into which the crystal would decompose, in its place", "O₂ gas at 1000 K and 1 bar"]}, "opposite_growth": {"chemical_potentials_from_elements_at_0_K_eV": {"O": -3.68}, "in_equilibrium_with": ["the phases into which the crystal would decompose, in its place", "solid TiO₂ from the Materials Project", "solid Li₂TiO₃ from the Materials Project", "solid Li₅Ti₇O₁₆ (structure by analogy)"], "adds_to_formation_energy_eV": 2.58}, "unpaired_electrons": {"+3": 1, "+2": 0, "+1": 1, "0": 0, "-2": 0}, "capture_of_a_carrier": {"charge_before": 1, "captures": "electron", "zero_phonon_line_eV": 2.94, "relaxation_energy_eV": 1.72, "mean_phonon_energy_meV": 72, "huang_rhys_factor": 23.8, "classical_barrier_to_nonradiative_capture_eV": 0.22, "emission_peak_if_radiative_eV": 1.22, "emission_width_at_300_K_eV": 0.88}}, "ground_state": {"method": "r²SCAN", "program": "our DFT code", "energy_above_hull_meV_per_atom": 27, "magnetic_order": "none"}, "notes_on_the_results": {"notes": ["Aligned by the mean electrostatic potential, HSE06's valence-band top lies 0.66 eV below r²SCAN's, and its conduction-band bottom 0.57 eV above r²SCAN's, whose gap is 3.41 eV with the supercell's settings. Unless it is said below, a deep level stays put while those edges move, so its depth changes by that edge's shift.", "The formation energies and levels are from single points in our DFT code with r²SCAN, at the same k-point, on the structures that VASP relaxed: the perfect cell's and the defect's at charges of +4, +3, +2, +1, 0, −1 and −2. The elements' energies are our DFT code's too, as the chemical potentials are. The structures, the spins, the orbitals that decide which states count and the relaxation that follows a capture are VASP's. So are r²SCAN's own gap and band edges above, and the energy by which the perfect crystal traps a carrier, which therefore compares only roughly with the energies here.", "The level (0/−2) takes more than one electron at once (negative U), and there the charge −1 lies 0.82 eV higher.", "At a charge of −2, it has 1 Ti at 1.71 Å and 2 Li at 1.86 to 2.09 Å, and one Ti atom has moved 1.1 Å towards it. At a charge of 0, it has 1 O at 1.49 Å, and one O atom has moved 0.7 Å away from it. At a charge of +1, with one unpaired electron and 89% of the atoms' spin on two O, it has 1 O at 1.34 Å, and one O atom has moved 0.8 Å off its site. At a charge of +3, with one unpaired electron and 86% of the atoms' spin on three O, it has 2 O at 1.36 Å, and 2 O atoms have moved 0.8 Å towards it. At a charge of +4, with two unpaired electrons and 65% of the atoms' spin on three O, it has 2 O at 1.36 Å, and 2 O atoms have moved 0.7 to 0.8 Å towards it.", "These energies put the crystal 27 meV per atom above its competing phases of other formulas, which is within the functional's error, so it is taken as level with them, which narrows the chemical potentials' range or fixes them. From its element at 0 K, whatever else that would form, it costs 1.10 eV less.", "Where a closed shell's last filled and first empty orbitals lay close in energy and were at least partly localised, our DFT code relaxed it in r²SCAN both without spin and as a triplet. For the charge of +4, where they lay 0.31 eV apart, the triplet was then relaxed in VASP too, and there it lies 0.45 eV lower than the closed shell, and so takes its place. No state with opposed spins and no net moment was sought.", "At a charge of +1 the defect can capture an electron from the conduction-band bottom, which frees 2.94 eV. The atoms then move, by 4.4 amu^½ Å in mass-weighted distance, and give 1.72 eV to phonons, so the emission peaks at 1.22 eV. Of that relaxation, 0.37 eV is the correction for the cell's size, mostly for the ions' polarisation beyond it. The motion and its forces are only those within the cell. By the forces that set off that motion, the phonons' mean energy is 72 meV, and so the Huang–Rhys factor is 24. That makes the band 0.83 eV wide at half its height in the cold, and 0.88 eV at 300 K. The two states' parabolas cross 0.22 eV up, which is the classical barrier to capture without light. Any error in HSE06's gap passes into these energies. Stiff modes rule the phonons' mean energy, so the Huang–Rhys factor is a lower bound. The electron is taken from its band's edge, though by this method it first traps itself in this crystal, by 0.43 eV, which would lower the zero-phonon line by as much. In our tests in GaN, this method's emission peaks were 0.15 to 0.9 eV too low.", "This method gives each carrier all of its band edge's move from r²SCAN to HSE06, or none of it, though a carrier may really take a part. Carriers that several atoms near the defect share are given none, which may leave the calculated state too low at a charge of +4 and +3. So the energy at a charge of +4 turns on that, and isn't settled. That leaves the list of stable charges and the level (+4/+3) unsettled.", "At a charge of +4, but for the move of the valence-band top to HSE06's, holes are bound hardly more deeply than in the perfect crystal, if at all, and may lie on the host. So that charge isn't counted. The closed shell at a charge of +2 came out unstable beside a stable open one, from whose structure it wasn't started. So a lower form or spin of it may have been missed, and its energy and levels aren't settled. Whether a charge more positive than +3 is stable isn't known, since that turns on an energy that this method can't give.", "These numbers aren't settled, and are only for information. The charges that came out stable are +4, +3, +1, 0 and −2.", "O₂ is taken as no richer than at 1000 K and 1 bar, and all else is at 0 K. With the Fermi level near enough to the valence-band top, or less than 1.24 eV below the conduction-band bottom, its energy may be below zero, and if so it would form until it had pushed the Fermi level back.", "Its structure at a charge of +2 isn't described here, and may differ by bonds that are broken or made. Each charge's spin was chosen at a k-point that splits degenerate levels, and in PBEsol unless another came close there or a triplet was run as above, so a higher one may be the true one. Only its likeliest places were calculated, so a lower one may have been missed. Only the nearest neighbours are listed, so longer bonds may be left out. In such a compound of Ti, HSE06's gap may be too wide as well as too narrow, and the levels' depths err with it. The edges' error also passes into the formation energies of charged states, and of those with a shallow or localised carrier.", "At one or more charges, the potentials at the distant atoms, on which the correction for the supercell's size is aligned, disagree among themselves. So that correction is unusually uncertain there, and the values that it's likeliest to spoil aren't given."]}, "run_times": {"this_property": ["Our DFT code, r²SCAN single point (21 atoms, 36 k-points): 12 s on 4 vCPUs (Intel Xeon).", "Our DFT code, HSE06 single point with band energies (21 atoms, 25 k-points, bands at 5 k-points): 92 s on 16 vCPUs (Intel Xeon).", "Our DFT code, r²SCAN single point with band energies (21 atoms, 80 k-points, bands at 4 k-points): 22 s on 4 vCPUs (Intel Xeon).", "Our DFT code, r²SCAN DFPT Γ-point phonons, permittivity and Born charges with their ground state (21 atoms, 36 k-points, further k-points of its own for the field's response): 48 s on 16 vCPUs (AMD EPYC).", "pydefect, finite-size charge corrections, 33 runs: 2 to 3 s each on 4 vCPUs, summing to 80 s.", "Our DFT code, r²SCAN relaxation of a supercell's atoms, to compare its spins, 2 runs (64 atoms, 1 k-point): 84 s (5 steps) and 14 min (spin-polarised, 22 steps) on 4 vCPUs (Intel Xeon).", "Our DFT code, r²SCAN single point, 8 runs (1 k-point): from 12 s (63 atoms) to 70 s (64 atoms, spin-polarised, charged cell) on 4 vCPUs (Intel Xeon), summing to 4.0 min.", "Its runs, timed or not, include those on the perfect crystal, and any on an element, but not those behind its hull of competing phases."]}}